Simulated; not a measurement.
{"formula": "BaAl4O7", "space_group": "Pnma", "property": "large polarons", "method": {"name": "r²SCAN, by Fröhlich's model and Feynman's solution of it, from the band masses, the Born charges and the vibrations at Γ", "program": "dft", "known_error": "In our tests on six simple semiconductors and halides, the electrons' coupling lay within 20% of the value that follows from measurements in five (listed by Devreese, arXiv:cond-mat/0004497) and was half of it in CuCl (whose measured phonon we took from memory), and holes, edges of d or f bands and compounds of Pb, Bi or Po weren't tested."}, "notes": ["Masses are in electron masses, at the polar phonons' energy from each band edge, and α is the Fröhlich coupling. The model leaves out short-range forces, which can trap a carrier whatever its α.", "Here k is in the reciprocal vectors of the cell that is given.", "The remaining notes are on the crystal's structure and ground state.", "The gap in r²SCAN is typically 20 to 30% too narrow, by our tests."], "caution": "Some of these results are doubtful; see the notes after them.", "structure": {"cell": {"a": 10.263, "b": 12.891, "c": 4.898}, "sites": [["Ba", "4c", 0.1663, 0.25, 0.2266], ["Al", "8d", 0.0922, 0.6319, 0.2937], ["Al", "8d", 0.1569, 0.0016, 0.7997], ["O", "4c", 0.3384, 0.25, 0.7082], ["O", "8d", 0.0693, 0.1162, 0.8025], ["O", "8d", 0.1097, 0.6134, 0.6454], ["O", "8d", 0.1899, 0.5312, 0.1453]], "relaxed_in": "r²SCAN", "starting_structure": "a calculated one from the Materials Project"}, "values": {"electron_frohlich_coupling": 3.84, "electron_polaron_binding_meV": 156, "electron_polaron_mass_m_e": 1.0, "hole_frohlich_coupling": 19.5, "hole_polaron_binding_meV": null, "hole_polaron_mass_m_e": null, "mean_longitudinal_polar_phonon_meV": 38}, "ground_state": {"method": "r²SCAN", "program": "dft", "energy_above_hull_meV_per_atom": 40, "magnetic_order": "none"}, "notes_on_the_results": {"notes": ["ε∞ is 2.79 and ε₀ is 13.2, and 1/ε∞ − 1/ε₀, as a mean over directions, is 0.280. The longitudinal polar modes that screen most lie between 13 and 120 meV. One mean stands for them only roughly.", "Electrons, at Γ: the conductivity mass is 0.42, and α uses ⟨√m⟩² = 0.42. Summed over the polar modes, α is 3.84, and with a mean phonon of 38 meV the length √(ħ/2mω) is 15.4 Å. The polaron is bound by 156 meV, and its mass is 1.0.", "Holes, at a point near k = (0.11, 0, 0.43): the conductivity mass is 7.9, and α uses ⟨√m⟩² = 11, over 2 bands. Summed over the polar modes, α is 19.50, and with a mean phonon of 38 meV the length √(ħ/2mω) is 3.0 Å. The polaron is bound by 1660 meV, and its mass is 32000. With the band's anisotropy, the coupling is taken to add to the polaron's mass as α = 21.85 would in a round band. The bands' mixing, which is left out, would make the polaron heavier. By direction and band, the masses run from about 5.8 to 58 or more, so one mass stands for them only roughly. The polaron's binding and mass count as no value, since so strongly coupled a carrier may well trap itself and hop, which a large polaron's model doesn't describe.", "The remaining notes are on the crystal's structure and ground state.", "The crystal's relaxation began in space group Pmc2_1 with 48 atoms in the primitive cell, and ended within 0.03 Å of the higher symmetry of space group Pnma.", "Another structure of this formula, one built by analogy with a form of SrAl₄O₇, in space group C2/c, lies 23 meV per atom below the crystal."]}, "run_times": {"this_property": ["r²SCAN DFPT Γ-point phonons, permittivity and Born charges with their ground state (48 atoms, 16 k-points): 3.7 min on one H100 GPU.", "r²SCAN single point with band energies, 2 runs (48 atoms, 16 k-points): 52 s (bands at 56 k-points) and 80 s (bands at 204 k-points) on 16 vCPUs (Intel Xeon).", "r²SCAN single point with band energies (48 atoms, 16 k-points, bands at 1 k-point): 21 s on 4 vCPUs (AMD EPYC).", "Together these used 37 vCPU-minutes and 3.7 min of an H100."]}}